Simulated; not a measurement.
{"formula": "K3InI4", "space_group": "Cmmm", "property": "refractive index and optical absorption", "method": {"name": "r²SCAN+rVV10 by independent particles, moved to HSE06's gap, without excitons, local fields, phonons or spin–orbit coupling", "program": "dft", "known_error": "In our tests on 54 crystals with direct gaps over 1.2 eV, it missed the refractive index measured below the gap by 3% on average, while Abbe numbers were about a quarter too high, and absorption near the edge was often only half the measured."}, "notes": ["If p, d or f levels of I form a band edge, spin–orbit coupling mixes them, which can shrink the spread between polarisations.", "The onsets share the error of HSE06's gap. In our tests on 31 oxides and halides of Zn, Cd, Ga, In, Ge, Sn or Sb, HSE06's gap was nearly always narrower than the measured one, by 0.55 eV on average.", "Coordinates of k are in the reciprocal axes of the conventional cell.", "The remaining notes are on the crystal's structure and ground state.", "The gap of a halide in r²SCAN+rVV10 is typically 25 to 35% too narrow, by our tests."], "caution": "Some of these results are doubtful; see the notes after them.", "structure": {"cell": {"a": 9.897, "b": 13.978, "c": 4.935}, "sites": [["K", "2a", 0, 0, 0], ["K", "4f", 0.25, 0.25, 0.5], ["In", "2b", 0.5, 0, 0], ["I", "4h", 0.2506, 0, 0.5], ["I", "4i", 0, 0.2505, 0]], "relaxed_in": "r²SCAN+rVV10", "starting_structure": "a calculated one from the Alexandria database"}, "values": {"refractive_index_at_long_wavelengths": 1.91, "electronic_permittivity": 3.66, "refractive_index_at_589_nm": 1.99, "birefringence_at_long_wavelengths": 0.001, "birefringence_at_589_nm": 0.001, "abbe_number": 15, "onset_of_direct_absorption_at_1_per_μm_eV": 3.66, "onset_above_band_gap_eV": 0.03, "onset_of_direct_absorption_at_10_per_μm_eV": 4.07, "direct_absorption_at_589_nm_per_μm": 0, "efficiency_of_an_ideal_solar_cell_0.5_μm_thick_by_direct_absorption_percent": 0.7}, "ground_state": {"method": "r²SCAN+rVV10", "program": "dft", "energy_above_hull_meV_per_atom": 21, "magnetic_order": "none"}, "notes_on_the_results": {"notes": ["Every transition is moved up by 0.40 eV, which makes the least direct gap 3.64 eV, as in HSE06. That is also its band gap, to within 0.02 eV.", "The transition across r²SCAN+rVV10's least direct gap, at the zone-boundary point k = (0.5, 0.5, 0), is allowed: its Kane energy 2|p|²/m is 1.39 eV, as a mean over polarisations (3.2 along a, 0.94 along b and 0.00 along c).", "Some polarisation reaches 1 per μm at 3.64 eV, and at 3.99 eV all of them do, a spread of 0.35 eV. By axis, it is first reached at 3.64 eV along a, 3.68 eV along b and 3.99 eV along c.", "Up to 11 eV, the mean ε₂, smoothed by 0.1 eV, has peaks of 3.8 at 4.6 eV, 5.7 at 5.7 eV and 4.4 at 7.6 eV.", "Spin–orbit coupling, which is left out, narrows the least direct gap by 0.09 eV, and may move the onsets by as much."]}, "run_times": {"this_property": ["HSE06 single point with band energies (8 atoms, 16 k-points, bands at 2 k-points): 9 s on 16 vCPUs (AMD EPYC).", "r²SCAN+rVV10 single point with independent-particle optics (8 atoms, 54 k-points, 111 bands, k·p interpolation between the k-points): 52 s on 4 vCPUs (Intel Xeon).", "r²SCAN+rVV10 single point with independent-particle optics (8 atoms, 54 k-points, 1 k-point for the optics, 22 empty bands): 23 s on 4 vCPUs (AMD EPYC).", "Together these used 7.4 vCPU-minutes."]}}